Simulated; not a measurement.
{"formula": "Cs2Sc2NpS6", "space_group": "C2/m", "property": "refractive index and optical absorption", "method": {"name": "r²SCAN+rVV10 by independent particles, moved to HSE06's gap, without excitons, local fields, phonons or spin–orbit coupling", "program": "dft", "known_error": "We have no test on magnets, and in our tests on 54 other crystals with direct gaps over 1.2 eV, it missed the refractive index measured below the gap by 3% on average."}, "notes": ["Spin–orbit coupling, which is left out, splits a partly filled f shell, and may change the gap and this spectrum markedly.", "The onsets share the error of HSE06's gap. We have no test on such magnets, and in our tests on four magnetic dioxides of actinides HSE06 missed the measured gap by 0.3 eV on average.", "The remaining notes are on the crystal's structure and ground state.", "A partly filled 5f shell has several states in r²SCAN, and a calculation can end in one that is up to 0.1 eV per atom above the lowest, with another gap and another ranking of the magnetic orders.", "The ground state's moments on neptunium are the spins alone, without the orbital moments that spin–orbit coupling brings. The real moments on neptunium, and their order, may be quite different, or they may vanish.", "r²SCAN puts the filled 5f levels of neptunium too high and the empty ones too low, so the real gap may be much wider than r²SCAN's.", "With spin–orbit coupling a gap in r²SCAN+rVV10 is usually too narrow, so it needn't be nearer the real one than the gap without.", "r²SCAN+rVV10 can choose the wrong magnetic order, or give one to a crystal that really has none."], "caution": "Some of these results are doubtful; see the notes after them.", "structure": {"cell": {"a": 6.658, "b": 11.584, "c": 8.44, "beta": 105.23}, "sites": [["Cs", "4g", 0, 0.1664, 0], ["Sc", "4h", 0, 0.3334, 0.5], ["Np", "2c", 0, 0, 0.5], ["S", "4i", 0.2855, 0, 0.3254], ["S", "8j", 0.2288, 0.1711, 0.6737]], "relaxed_in": "r²SCAN+rVV10", "starting_structure": "a calculated one from the Alexandria database"}, "values": {"refractive_index_at_long_wavelengths": 2.16, "electronic_permittivity": 4.66, "refractive_index_at_589_nm": 2.25, "refractive_index_at_589_nm_by_polarisation": {"perpendicular to the ab plane": 2.13, "along a": 2.31, "along b": 2.32}, "birefringence_at_long_wavelengths": 0.151, "birefringence_at_589_nm": 0.191, "abbe_number": 16, "onset_of_direct_absorption_at_1_per_μm_eV": 3.19, "onset_above_band_gap_eV": 0.27, "onset_of_direct_absorption_at_10_per_μm_eV": 3.78, "direct_absorption_at_589_nm_per_μm": 0, "efficiency_of_an_ideal_solar_cell_0.5_μm_thick_by_direct_absorption_percent": 2.4}, "ground_state": {"method": "r²SCAN+rVV10", "program": "dft", "energy_above_hull_meV_per_atom": 0, "magnetic_order": "antiferromagnetic", "kind_of_order_is_decided_in_this_method": false}, "notes_on_the_results": {"notes": ["Every transition is moved up by 1.55 eV, which makes the least direct gap 3.01 eV, as in HSE06. The band gap in HSE06 is 2.92 eV, and without phonons nothing is absorbed between the two.", "The transition across r²SCAN+rVV10's least direct gap is forbidden or nearly so: its Kane energy 2|p|²/m is under 0.01 eV. The first transition at that point whose mean Kane energy is 1 eV or more lies 1.68 eV higher.", "Some polarisation reaches 1 per μm at 3.04 eV, and at 3.71 eV all of them do, a spread of 0.66 eV. The first polarisation lies at 28° from a and the last at 26° from c, 81° apart. In between, the strongest absorption falls back to 0.38 per μm, at 3.41 eV.", "Up to 10 eV, the mean ε₂, smoothed by 0.1 eV, has peaks of 6.7 at 5.1 eV, 5.7 at 7.3 eV and 5.0 at 9.1 eV.", "Sunlight (AM1.5G) offers 2.3 mA/cm² above the band gap of 2.92 eV, of which a film 500 nm thick on a mirror, with no reflection at its front, absorbs 1.0 by direct transitions. With only the radiative loss of a perfect absorber with that gap, a film's efficiency would be 2.4%. That is as uncertain as the absorption near the edge.", "The shift exceeds the gap that it corrects, so the strength of the absorption near the edge is uncertain. Where that absorption is strong, the index is uncertain too, even at long wavelengths. In a magnet one shift for all transitions is crude, and those within an ion's own shell, which colour many such crystals, are missing. With Np, spin–orbit coupling could lower the edge by anything from almost nothing to about 1.2 eV, and no value from this spectrum is corrected for that. If p, d or f levels of Np form a band edge, spin–orbit coupling mixes them, which can brighten a weak or forbidden transition, though not one that parity forbids, and can shrink the spread between polarisations. r²SCAN+rVV10 misplaces the f levels of Np, so the transitions from or to them are unreliable.", "The remaining notes are on the crystal's structure and ground state.", "The magnetic order is undecided, since the orders that were compared may have ended in different structures or states."]}, "run_times": {"this_property": ["HSE06 single point with band energies, 2 runs (22 atoms, 12 k-points, bands at 6 k-points, spin-polarised): 12 to 19 min each on 32 vCPUs (Intel Xeon).", "PBEsol+U single point, 2 runs (22 atoms, 6 k-points, spin-polarised): 13 s to 1.8 min each on 4 vCPUs (AMD EPYC).", "PBEsol+U search for the lowest filling of the orbitals (22 atoms, 6 k-points, spin-polarised, light settings): 3.3 min on 4 vCPUs (Intel Xeon).", "r²SCAN+rVV10 single point with independent-particle optics (22 atoms, 72 k-points, 155 empty bands, k·p interpolation between the k-points, spin-polarised): 39 min on 32 vCPUs (Intel Xeon).", "r²SCAN+rVV10 single point with independent-particle optics (22 atoms, 72 k-points, 1 k-point for the optics, 79 empty bands, spin-polarised): 2.5 min on 16 vCPUs (AMD EPYC).", "Together these used 38 vCPU-hours."]}}